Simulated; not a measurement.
{"property": "capture of carriers at a defect's level", "host": "α-Al₂O₃", "formula": "Al2O3", "space_group": "R-3c", "defect": "As on a site of Al", "symbol": "As_Al", "level": "(+1/0)", "series": ["Capture at the levels of As_Al in α-Al₂O₃", "Capture at the (+1/0) level of As_Al in α-Al₂O₃, alone and with a neighbouring defect", "Capture at the (+1/0) level of defects on a site of Al in α-Al₂O₃", "Capture at the (+1/0) level of As on a cation's site, in several hosts"], "method": "Every value is calculated by DFT, and not measured, in our plane-wave PAW DFT code. Each is under its method's name: the screened hybrid HSE06; DD-r²SCAN, which is r²SCAN with a share of 1/ε∞ = 0.322 of unscreened exact exchange; the middle-range hybrid HISS; or plain r²SCAN, whose gap is too narrow. The cell has 190 sites, on r²SCAN's lattice, with one mean-value k-point and smooth cutoffs centred on 510 eV (HSE06 and HISS) and 540 eV (DD-r²SCAN and r²SCAN). Each charge's start came from a search of many sites, shapes and spins in r²SCAN and HSE06. HSE06 relaxed those starts. To find two states that a downhill path joins, one charge's structure is then given the other charge and relaxed. Each method relaxed both states at those spins, and followed each along the line through the minima, with closed shells kept unpolarised. Lower electronic states were searched for at both minima's structures, and not at the other points. The points take a looser SCF tolerance than the default, which moved a test's energy by under 0.2 meV. Where the carrier leaves its orbital on the defect, the difference of the two curves is extended as a straight line. Levels have Kumagai and Oba's correction (Phys. Rev. B 89, 195205), and count from that method's own band edges. The ions beyond the cell are added, as a second vibration that a point charge displaces, to the relaxation energies, Huang–Rhys factors, light, barriers and cross-sections. Cross-sections follow Alkauskas, Yan and Van de Walle (Phys. Rev. B 90, 075202), on each method's anharmonic curves. All take HSE06's electron–phonon coupling with the bands within 26 meV of the edge, uncorrected for the cell's charge, and a point charge's Sommerfeld factor at HSE06's harmonic mean mass. That analysis is by our own code. There is no spin–orbit coupling, dispersion term, vibrational entropy or narrowing of the gap by vibrations.", "lab_check": {"result": "This kind missed most of the marks that were set before it was compared with measurements. Only its levels passed. The figures are HSE06's, mostly for Si, Ge and GaN, and no gate oxide or silicon nitride was checked.", "levels": "Passed in HSE06 and DD-r²SCAN, and missed in the other two. 55 of 57 were found, and missed by 0.13 eV on average (10% of the gap), and by up to 0.67. DD-r²SCAN's missed by 0.13, HISS's by 0.18 and r²SCAN's by 0.28. Differences within a host missed by 0.14 eV, which is 90% of their mean size, though those over 0.2 eV had the right sign in 93% of pairs. The only three in oxides (Ga₂O₃ and ZnO) were all about 0.4 eV too shallow (34 to 71% of their depth). HSE06's gaps of GaN and AlN are 8% too narrow, and the other hybrids' 5 to 16% too wide. Oxides' gaps may be further off.", "relaxation_energies": "Missed. 20 were too large by 0.17 eV on average (53% of the measured mean), as an offset and not a factor, and the other hybrids' were larger still. In GaN about 0.07 eV of that comes from how the measured ones are defined. Changes within a host were good to 28%, and those over 0.1 eV had the right sign in 96% of pairs. Ten phonon energies were 37% too low, largely as they leave out the ions beyond the cell.", "light": "Missed. All 16 energies were too low, by 0.45 eV on average (17%; DD-r²SCAN's missed by 12% and HISS's by 11%) and by up to 1.3 in ZnO, though changes over 0.2 eV within a host all had the right sign. Ten widths in GaN were within 11% on average, but their order was unreliable.", "cross_sections": "Missed badly. 30 of 44 got a value. The 16 that release under three times their relaxation energy were off by a median factor of 10, and by up to 10⁵. The other 14 were off by a median factor of about 6,000, and by up to 10¹⁰ or more, nearly all too low, as were all 7 at attractive centres.", "barriers": "Missed. The cross-sections' own had a value for only 11, which missed by 0.02 eV on average, or as much as their size. Of the 16 classical barriers on the curves, 8 were under 0.1 eV, and the rest were 0.12 to 2.3 eV. So a high barrier or a small cross-section here doesn't show that the real capture is slow."}, "known_error": "A random sample, of 69 levels of 25 defects, was repeated in HSE06 in a cell about twice as large, at one k-point. In gaps over 2 eV the levels moved by 0.3% of the gap on average, the relaxation energies by 1.5% of their mean and the barriers by 5% of theirs. In narrower gaps those were 1.3%, 7% and 27%, the last mostly in a few cases. Cross-sections typically moved under twofold, but at worst by over 10⁵ (in Ge). By the later, fuller set of those repeats, about one in nine distances between the minima, and one in seven Huang–Rhys factors, moved by 10% or more. Searching 26 crossings in all coordinates changed their barriers by about 20% of their mean, and lowered 5 by over 0.1 eV. In a small cell, VASP's HSE06 repeated 172 sums of the two relaxation energies to 0.3% of their mean in the wider gaps, and to 0.5% in the narrower. In one more it ended in another electronic state, and was 55% higher. A barrier that rests on an extended curve is rough. Searching 47 defects again, with three times the random moves, found a state that was over 0.1 eV lower at 5 of their 154 stable charges (3%), all in oxides.", "definitions": "Q is the mass-weighted distance along the straight line from the higher charge's minimum (x = 0) to the lower's (x = 1). A charge's relaxation energy is its energy at the other's structure above its own minimum. Its phonon energy is from the cell's curvature along Q about that minimum, and its Huang–Rhys factor counts the phonons in its relaxation. A barrier on the curves is the least classical energy at which the two states meet, with the carrier at its band's edge. Tunnelling or a crossing off the line can make a real activation energy far lower, and a repulsive centre's field adds to it. Marcus's is (released − λ)²/4λ, for the mean relaxation energy λ, where the two are within twofold. A capture is inverted if it releases more than the final charge's relaxation energy. Light's energies are vertical ones, between the level and that band's edge. They're given where they lie in the gap and both charges keep the carrier on the defect, and don't show that it glows. A width is at half height, for a Gaussian. It takes one vibration along the line for all those in the cell, and so is narrower than they would give wherever soft and stiff ones both take part. A cross-section is for direct capture by many phonons alone, into one final structure, and is the coefficient over √(3kT/m), with the density-of-states mass. It leaves out capture through excited or hydrogen-like states, other vibrations, Auger capture and light, so a real one can be far larger. The carrier is taken to be in its band, though many oxides trap holes by themselves. A host's atom between the sites, with an empty site beside it, has sometimes just swung aside by about 1 Å, with its bonds whole. A small v is a vacancy.", "notes_with_values_in_HSE06_unless_they_name_another_method": ["Some of these results are doubtful; see the notes after them."], "band_gap_eV": {"HSE06": 8.11, "DD-r²SCAN": 10.15, "HISS": 9.45, "r²SCAN": 7.15}, "level_above_valence_band_eV": {"HSE06": 3.44, "DD-r²SCAN": 4.57, "HISS": 4.06, "r²SCAN": 2.66}, "distance_between_the_minima_u½Å": {"HSE06": 1.46, "DD-r²SCAN": 1.49, "HISS": 1.5, "r²SCAN": 1.46}, "longest_move_of_an_atom_Å": {"HSE06": 0.14, "DD-r²SCAN": 0.14, "HISS": 0.15, "r²SCAN": 0.13}, "part_of_each_relaxation_energy_from_ions_beyond_the_cell_eV": 0.39, "states": [{"charge": 1, "net_spin_μB": 1, "structure_in_HSE06": "One As lies on a 6-fold site of Al, with 6 O at 1.93 to 2.00 Å.", "relaxation_energy_eV": {"HSE06": 1.41, "DD-r²SCAN": 1.52, "HISS": 1.55, "r²SCAN": 1.32}, "phonon_energy_meV": {"HSE06": 65, "DD-r²SCAN": 68, "HISS": 68, "r²SCAN": 63}, "Huang_Rhys_factor": {"HSE06": 19.0, "DD-r²SCAN": 20.0, "HISS": 21.0, "r²SCAN": 18.0}}, {"charge": 0, "net_spin_μB": 0, "structure_in_HSE06": "One As lies on a 6-fold site of Al, with 6 O at 2.03 to 2.12 Å.", "relaxation_energy_eV": {"HSE06": 1.61, "DD-r²SCAN": 1.73, "HISS": 1.77, "r²SCAN": 1.52}, "phonon_energy_meV": {"HSE06": 67, "DD-r²SCAN": 69, "HISS": 70, "r²SCAN": 65}, "Huang_Rhys_factor": {"HSE06": 22.0, "DD-r²SCAN": 23.0, "HISS": 23.0, "r²SCAN": 21.0}}], "electron_capture": {"reaction": "As_Al(+1) + e⁻ → As_Al(0)", "centre": "attractive", "energy_released_eV": {"HSE06": 4.67, "DD-r²SCAN": 5.58, "HISS": 5.38, "r²SCAN": 4.49}, "barrier_rests_on_an_extended_curve_in": "DD-r²SCAN", "Marcus's_barrier_eV": {"HSE06": 1.66, "DD-r²SCAN": 2.41, "HISS": 2.09, "r²SCAN": 1.65}, "emitted_light_eV": {"HSE06": 3.07, "DD-r²SCAN": 3.85, "HISS": 3.61, "r²SCAN": 2.96}, "its_width_at_0_K_eV": {"HSE06": 0.86, "DD-r²SCAN": 0.9, "HISS": 0.91, "r²SCAN": 0.83}, "absorbed_light_that_frees_the_carrier_eV": {"HSE06": 6.08, "DD-r²SCAN": 7.1, "HISS": 6.93, "r²SCAN": 5.81}, "doubts_on_the_cross_section": "An attractive centre often captures much faster through its hydrogen-like states.", "direct_multiphonon_cross_section_at_300_K_cm²": {"HSE06": 3.1e-22, "DD-r²SCAN": "under 1e-24", "HISS": 3.4e-24, "r²SCAN": 4.1e-22}, "in_HSE06": {"coupling_eV_per_u½Å": 0.13, "coupling_taken_at": "As_Al(0)", "Sommerfeld_factor_at_300_K": 10.0, "coefficient_at_300_K_cm³_per_s": 5.9e-15, "cross_section_cm²": {"150 K": 1.7e-22, "450 K": 1.8e-21}, "its_activation_energy_near_300_K_eV": 0.07}}, "hole_capture": {"reaction": "As_Al(0) + h⁺ → As_Al(+1)", "centre": "neutral", "energy_released_eV": {"HSE06": 3.44, "DD-r²SCAN": 4.57, "HISS": 4.06, "r²SCAN": 2.66}, "Marcus's_barrier_eV": {"HSE06": 0.62, "DD-r²SCAN": 1.33, "HISS": 0.87, "r²SCAN": 0.27}, "emitted_light_eV": {"HSE06": 2.03, "DD-r²SCAN": 3.05, "HISS": 2.52, "r²SCAN": 1.34}, "its_width_at_0_K_eV": {"HSE06": 0.74, "DD-r²SCAN": 0.77, "HISS": 0.77, "r²SCAN": 0.71}, "absorbed_light_that_frees_the_carrier_eV": {"HSE06": 5.05, "DD-r²SCAN": 6.3, "HISS": 5.83, "r²SCAN": 4.19}, "direct_multiphonon_cross_section_at_300_K_cm²": {"HSE06": 1e-20, "DD-r²SCAN": "under 1e-24", "HISS": 6e-23, "r²SCAN": 9e-18}, "in_HSE06": {"coupling_eV_per_u½Å": 0.042, "coupling_taken_at": "As_Al(+1)", "Sommerfeld_factor_at_300_K": 1.0, "coefficient_at_300_K_cm³_per_s": 8e-14, "cross_section_cm²": {"150 K": 7.4e-21, "450 K": 2.7e-20}, "its_activation_energy_near_300_K_eV": 0.04}}, "agreement_between_methods": {"the_level_lies": {"in the gap's lower half": "HSE06, DD-r²SCAN, HISS and r²SCAN"}, "the_lower_barrier_on_the_curves_is": {"the hole's": "HSE06, HISS and r²SCAN", "the electron's": "DD-r²SCAN"}, "the_electron's_capture_is": {"inverted": "HSE06, DD-r²SCAN, HISS and r²SCAN"}, "the_hole's_capture_is": {"inverted": "HSE06, DD-r²SCAN, HISS and r²SCAN"}, "range_of_λ_among_the_hybrids_as_percent_of_its_mean": 9}, "atoms_in_HSE06": {"orbital_that_takes_the_carrier": "By Löwdin's projections at x = 0.5 and one k-point, which can make like atoms differ, it has 33% on As1 (mostly s), 12% on O2 (mostly p), 12% on O3 (mostly p), 12% on O1 (mostly p), 7% on O5 (mostly p) and 7% on O6 (mostly p), and 1% on the half of the atoms that is furthest from the defect.", "bonds_and_near_distances_that_change_most_Å_from_+1_to_0": ["O4–As1 2.004 → 2.116", "O5–As1 2.004 → 2.116", "O6–As1 2.005 → 2.116", "O1–As1 1.929 → 2.034", "O2–As1 1.930 → 2.034", "O3–As1 1.930 → 2.034"], "columns": "atom | place at x = 0, in Å from the defect's middle | move to x = 1, in Å | moments at x = 0 and 1, in μB | Bader charges likewise", "nearest_atoms": ["As1 | 0.00 0.00 0.00 | 0.00 0.00 0.08 | 0.26 0.00 | 2.29 1.86", "O1 | 0.95 -1.45 0.83 | 0.08 -0.11 0.03 | 0.13 0.00 | -1.52 -1.60", "O2 | 0.78 1.55 0.83 | 0.05 0.13 0.03 | 0.13 0.00 | -1.52 -1.60", "O3 | -1.74 -0.10 0.83 | -0.14 -0.02 0.03 | 0.13 0.00 | -1.52 -1.60", "O4 | 1.48 -0.03 -1.36 | 0.04 -0.01 -0.04 | 0.08 0.00 | -1.57 -1.61", "O5 | -0.76 -1.26 -1.36 | -0.03 -0.03 -0.04 | 0.08 0.00 | -1.57 -1.61", "O6 | -0.71 1.29 -1.36 | -0.01 0.04 -0.04 | 0.08 0.00 | -1.57 -1.61"]}, "curves_in_HSE06": {"columns": "x | Q in u½Å | the cell's energy in eV above its own minimum, of As_Al(+1) | of As_Al(0). Brackets mark a point that the curve leaves out, as one charge's electrons are changing their state there or before it, and a dash one that wasn't obtained.", "points": ["-1.10 | -1.61 | 1.405 | 5.336", "-0.73 | -1.07 | 0.608 | 3.672", "-0.36 | -0.53 | 0.147 | 2.274", "0.00 | 0.00 | 0.000 | 1.213", "0.25 | 0.37 | 0.067 | 0.676", "0.50 | 0.73 | 0.264 | 0.297", "0.75 | 1.10 | 0.582 | 0.074", "1.00 | 1.46 | 1.015 | 0.000", "1.34 | 1.97 | 1.786 | 0.135", "1.73 | 2.53 | 2.855 | 0.592", "2.13 | 3.12 | 4.177 | 1.390", "2.56 | 3.75 | 5.793 | 2.588"]}, "host_crystal": {"primitive_cell_Å": ["-4.7596 0.0000 0.0000", "2.3798 -4.1219 0.0000", "-2.3798 1.3740 4.3321"], "supercell_matrix": [[-2, -3, -1], [0, 2, -1], [3, 0, -1]], "nearest_image_Å": 12.7, "means_over_directions_in_r²SCAN": {"optical_permittivity": 3.1, "static_permittivity": 10.1, "mean_longitudinal_optical_phonon_meV": 108}, "masses_of_one_band_and_valley_in_HSE06": {"electron": {"density_of_states": 0.38, "harmonic_mean": 0.38}, "hole": {"density_of_states": 2.1, "harmonic_mean": 0.9}}}, "notes_on_the_results": {"notes_with_values_in_HSE06_unless_they_name_another_method": ["As_Al(+1) is never the lowest charge (a negative U), by at least 0.28 eV: +2 and 0 are equal at 3.72 eV from the valence band's edge."]}, "run_times": ["HSE06 relaxation and search for lower electronic states in our DFT code, 3 runs (190 atoms): 16 to 22 s each on one H100.", "HSE06 in our DFT code: both charges' relaxations, the points of both curves, and the searches for lower electronic states (190 atoms): 140 s on one H100.", "HSE06 relaxation of the perfect supercell, and band edges in the primitive cell, in our DFT code (190 atoms): 22 s on one H200.", "HSE06 electron–phonon couplings with the band edges in our DFT code (190 atoms): 108 s on one H100.", "DD-r²SCAN in our DFT code: both charges' relaxations, the points of both curves, and the searches for lower electronic states (190 atoms): 178 s on one H100.", "DD-r²SCAN relaxation of the perfect supercell, and band edges in the primitive cell, in our DFT code (190 atoms): 14 s on one H200.", "HISS in our DFT code: both charges' relaxations, the points of both curves, and the searches for lower electronic states (190 atoms): 184 s on one H100.", "HISS relaxation of the perfect supercell, and band edges in the primitive cell, in our DFT code (190 atoms): 28 s on one H200.", "r²SCAN in our DFT code: both charges' relaxations, the points of both curves, and the searches for lower electronic states (190 atoms): 615 s on 32 vCPUs (AMD EPYC 9755).", "r²SCAN relaxation of the perfect supercell, and band edges in the primitive cell, in our DFT code (190 atoms): 12 s on 32 vCPUs (AMD EPYC)."]}